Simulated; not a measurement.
{"formula": "LiTl2PaS4", "space_group": "P2/m", "property": "orbital make-up of the electronic states", "method": {"name": "r²SCAN+rVV10, with Löwdin's projections of the states", "program": "our DFT code", "known_error": "In our tests on 61 crystals, our DFT code and VASP agreed within 0.05 eV on a centre and 1 point on a share nine times in ten, but another choice of orbitals often changes a share by 10 to 60% of itself, and typically moves a centre by 0.1 eV, or by 0.3 for an early metal's d and 0.7 for a metal's p."}, "notes": ["Our DFT code projects the states on free atoms' orbitals, made orthogonal by Löwdin's method, and our own script averages over energy, so counts and shares are approximate.", "A shell's centre is the mean energy of the middle 80% of its filled states, over all its element's atoms, and its marks are the means around their 10% and 90% points. Its count includes its share of the bonds, so a formally empty shell has one too.", "Energies are from the valence-band top, and states are counted down to −12 eV, or −17 for Tl 6s, Tl 6p, Pa 6d and S 3p. A shell may have gaps between its marks, so its centre is a mean and needn't be a level. Weight in a distant band can pull a mark far out, and the centre too.", "In reality the 5f states of Pa are much changed by spin–orbit coupling and by correlation, which are left out, so their figures are only a rough guide.", "The shares of the highest filled and the lowest empty state are means over any states that are degenerate with them. Those within 0.3 eV can differ, since a flatter band nearby can outweigh that state.", "The rest of the states lies in shells that aren't named, such as most elements' outer s, or in no orbital, as between the atoms. Most metals' empty p shells aren't projected on, so their neighbours' counts and shares take in part of that weight.", "The d shell of Pa is wide enough to take in part of the neighbours' states, so its weight in the filled states can be too high.", "These states are calculated without spin–orbit coupling, which would split Tl 6p.", "The remaining notes are on the crystal's structure and ground state.", "Few compounds of Pa have been made, so a missing competing phase is likelier than usual.", "Without spin–orbit coupling, a narrow gap in r²SCAN+rVV10 of a compound of Sb, Te, Hg or Tl can be too wide as well as too narrow.", "With spin–orbit coupling a gap in r²SCAN+rVV10 is usually too narrow, so it needn't be nearer the real one than the gap without."], "values": {"filled_shells": {"Tl 6s": {"electrons_per_atom": 1.8, "centre_eV": -4.21, "lower_mark_eV": -6.0, "upper_mark_eV": -0.8}, "Tl 6p": {"electrons_per_atom": 0.9, "centre_eV": null, "lower_mark_eV": null, "upper_mark_eV": -1.4}, "Pa 6d": {"electrons_per_atom": 2.8, "centre_eV": null, "lower_mark_eV": null, "upper_mark_eV": -1.4}, "Pa 5f": {"electrons_per_atom": 1.7, "centre_eV": -1.47, "lower_mark_eV": -3.6, "upper_mark_eV": -0.6}, "S 3p": {"electrons_per_atom": 4.5, "centre_eV": -2.11, "lower_mark_eV": -3.9, "upper_mark_eV": -0.8}}, "shares_within_0.3_eV_of_the_valence_band_top_percent": {"S 3p": 57, "Tl 6s": 19, "Pa 5f": 17, "Pa 6d": 4, "Tl 6p": 1, "the rest": 2}, "shares_within_0.3_eV_of_the_conduction_band_bottom_percent": {"Pa 5f": 84, "Tl 6p": 8, "Pa 6d": 4, "S 3p": 2, "the rest": 2}, "shares_of_the_highest_filled_state_percent": {"S 3p": 53, "Pa 5f": 24, "Tl 6s": 20, "the rest": 2}, "shares_of_the_lowest_empty_state_percent": {"Pa 5f": 75, "Tl 6p": 17, "Pa 6d": 4, "S 3p": 1, "the rest": 2}}, "structure": {"cell": {"a": 6.518, "b": 4.062, "c": 7.757, "beta": 106.9}, "sites": [["Li", "1a", 0, 0, 0], ["Tl", "1f", 0, 0.5, 0.5], ["Tl", "1g", 0.5, 0, 0.5], ["Pa", "1e", 0.5, 0.5, 0], ["S", "2m", 0.2691, 0, 0.8059], ["S", "2n", 0.2505, 0.5, 0.1986]], "relaxed_in": "r²SCAN+rVV10", "starting_structure": "a calculated one from the Alexandria database"}, "ground_state": {"method": "r²SCAN+rVV10", "program": "our DFT code", "energy_above_hull_meV_per_atom": 0, "magnetic_order": "none"}, "notes_on_the_results": {"notes": ["Part of Tl 6p lies far down, among the s bands, which pull its lower mark down to −11.8 eV, and can pull its centre too, which comes out at −4.43 eV, so neither is given as a value.", "Part of Pa 6d lies far down, among the s bands, which pull its lower mark down to −12.2 eV, and can pull its centre too, which comes out at −4.50 eV, so neither is given as a value."]}, "run_times": {"this_property": ["Our DFT code, r²SCAN+rVV10 single point with density of states (8 atoms, 96 k-points, 1,008-point k-mesh for the density of states): 37 s on 16 vCPUs (Intel Xeon)."]}}